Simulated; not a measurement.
{"formula": "PtIn", "space_group": "C2/m", "property": "plasma frequency and Fermi velocity", "method": {"name": "r²SCAN", "program": "The DFT code and BoltzTraP2 26.3.1", "known_error": "In our tests on 28 metals, its plasma frequencies missed the measured ones by 13% in the median and were mostly too high, most of all in the magnets Fe and FeSn, at 1.7 and 2.6 times the measured."}, "notes": ["BoltzTraP2 interpolated the bands from 897 irreducible k-points. The sums over the Fermi surface are at 300 K, without spin–orbit coupling. The plasma frequency is Drude's, unscreened. All electrons are taken to have one mean free path λ, which isn't calculated. Correlations that make electrons heavier are left out.", "The remaining notes are on the crystal's structure and ground state.", "A real form can lie above another if it is made at high pressure or temperature. DFT can also misrank two forms, as r²SCAN puts rutile above anatase, and hcp Co above bcc."], "caution": "The crystal's structure or ground state is in some doubt; see the notes after the results.", "values": {"plasma_frequency_eV": 4.9, "rms_fermi_velocity_1e5_m_per_s": 7.14, "resistivity_times_mean_free_path_1e-16_ohm_m2": 15.9, "lowest_plasma_frequency_eV": 3.32, "highest_plasma_frequency_eV": 6.38, "resistivity_times_mean_free_path_along_best_axis_1e-16_ohm_m2": 10.2, "resistivity_times_mean_free_path_along_worst_axis_1e-16_ohm_m2": 30.7}, "structure": {"cell": {"a": 13.214, "b": 4.446, "c": 7.66, "beta": 123.1}, "sites": [["Pt", "2a", 0, 0, 0], ["Pt", "4i", 0.1088, 0, 0.4416], ["Pt", "4i", 0.2598, 0, 0.2617], ["In", "2d", 0, 0.5, 0.5], ["In", "4i", 0.1487, 0, 0.844], ["In", "4i", 0.3719, 0, 0.758]], "relaxed_in": "r²SCAN", "starting_structure": "a calculated one from the Materials Project"}, "ground_state": {"method": "r²SCAN", "program": "dft", "energy_above_hull_meV_per_atom": 54, "magnetic_order": "none"}, "notes_on_the_results": {"notes": ["The plasma frequency is 6.38 eV along b, 4.49 along a and 3.32 normal to the ab plane, with a root mean square of 4.90.", "The resistivity times λ is 10.2 × 10⁻¹⁶ Ω m² along b, 17.1 at 5° from a and 30.7 at 5° from the normal to the ab plane, with a harmonic mean of 15.9.", "The remaining notes are on the crystal's structure and ground state.", "The crystal lies 54 meV per atom above another structure of this formula, one from OQMD in space group P6_3/mmc."]}, "run_times": {"this_property": ["r²SCAN single point with band energies, 5 runs (10 atoms, 240 k-points): from 8 s (bands at 119 k-points) to 53 s (bands at 897 k-points) on 16 vCPUs, summing to 2.6 min.", "BoltzTraP2, band interpolation and Boltzmann transport, 3 runs (10 atoms, 6 bands): from 8 s (119 irreducible k-points) to 9 s (897 irreducible k-points) on 4 vCPUs (Intel Xeon), summing to 25 s.", "Together these used 43 vCPU-minutes."]}}